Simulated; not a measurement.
{"formula": "LaYMn4Ge4", "space_group": "P4/mmm", "property": "relaxed structure and formation energy", "method": {"name": "r²SCAN", "program": "dft", "known_error": "On magnetic metals in our tests, it missed measured formation enthalpies by 0.08 eV per atom and volumes by 2% on average. Its competing phases and elements may have used any of our builds. Put on one zero, their energies agreed within 0.13 meV per atom in nine of ten, but about one magnetic run in fifty ended in another state."}, "notes": ["A learned potential took the relaxation's first steps, and DFT finished it. No distortion of lower symmetry was looked for, except any that an order of spins or orbitals brings, so the crystal may be unstable against one.", "The hull is built from a list of measured and predicted phases of these elements, in the same method. Most of those were relaxed by a learned potential and then loosely by DFT, which in a few left the potential's cell as it was.", "In our tests the cohesive energies of 22 transition metals missed by 0.4 eV per atom on average, and a compound carries its elements' errors in proportion.", "The states at the Fermi level are averaged over about 0.1 eV.", "A label such as Ge1 counts that element's sites, in the structure's order.", "Our list of phases has no other structure of this formula, so none was compared.", "r²SCAN can give a metal moments that are too large, or that the real one lacks, and can choose the wrong order.", "r²SCAN's large moments on Mn made several metals' volumes over 5% too large in our tests."], "structure": {"cell": {"a": 4.155, "c": 10.949}, "sites": [["La", "1a", 0, 0, 0], ["Y", "1d", 0.5, 0.5, 0.5], ["Mn", "4i", 0, 0.5, 0.2572], ["Ge", "2g", 0, 0, 0.386], ["Ge", "2h", 0.5, 0.5, 0.123]], "relaxed_in": "r²SCAN", "before_relaxation": {"source": "a guess, made by putting other elements into another crystal's structure, and relaxing or resizing it with learned potentials", "space_group": "P4/mmm", "cell": {"a": 4.134, "c": 11.288}, "sites": [["La", "1a", 0, 0, 0], ["Y", "1d", 0.5, 0.5, 0.5], ["Mn", "4i", 0, 0.5, 0.2544], ["Ge", "2g", 0, 0, 0.3888], ["Ge", "2h", 0.5, 0.5, 0.1183]]}}, "values": {"formation_energy_eV_per_atom": -0.62, "energy_above_hull_meV_per_atom": 0, "cohesive_energy_eV_per_atom": 4.27, "band_gap_eV": 0.0, "states_at_fermi_level_per_eV_per_atom": 0.48, "unenhanced_sommerfeld_coefficient_mJ_per_K2_per_mol_of_atoms": 1.14, "density_g_per_cm3": 6.49, "volume_Å3_per_atom": 18.9, "magnetic_order": "antiferromagnetic", "kind_of_order_is_decided_in_this_method": true, "net_moment_μB_per_formula_unit": 0.0, "dimensions_of_bonding": 3, "is_polar": false, "nearest_neighbours_Å": {"Ge–Ge": 2.5, "Mn–Ge": 2.51, "Y–Ge": 3.19, "La–Ge": 3.23}, "neighbours": {"La": "8 Ge at 3.23 Å and 8 Mn at 3.50 Å", "Y": "8 Ge at 3.19 Å and 8 Mn at 3.37 Å", "Mn": "4 Ge (2 at 2.51 and 2 at 2.54 Å), 4 Mn at 2.94 Å, 2 Y at 3.37 Å and 2 La at 3.50 Å", "Ge1": "1 Ge at 2.50 Å, 4 Mn at 2.51 Å and 4 Y at 3.19 Å", "Ge2": "4 Mn at 2.54 Å, 1 Ge at 2.69 Å and 4 La at 3.23 Å"}, "lowest_mixture_of_other_formulas": [{"formula": "LaMn2Ge2", "space_group": "I4/mmm", "share_of_atoms": 0.5, "formation_energy_eV_per_atom": -0.653, "structure_is_from": "the Materials Project"}, {"formula": "YMn2Ge2", "space_group": "I4/mmm", "share_of_atoms": 0.5, "formation_energy_eV_per_atom": -0.588, "structure_is_from": "the Materials Project"}], "energy_above_that_mixture_meV_per_atom": 0}, "notes_on_the_results": {"notes": ["The formation energy is relative to double hcp La, hcp Y (ferromagnetic in r²SCAN, unlike the real metal; the moments lower that metal by about 40 meV per Y atom), antiferromagnetic δ-Mn (lower in r²SCAN than its usual form) and diamond Ge.", "The relaxed crystal is itself among the listed phases, one built by analogy with a form of SmYMn₄Ge₄."]}, "run_times": {"relaxation_and_ground_state": ["The learned potential PET-OMat, first guess at the structure, which DFT may not use (10 atoms): 9 s on 4 vCPUs (AMD EPYC).", "r²SCAN single point, 7 runs (10 atoms, spin-polarised): from 13 s (50 k-points) to 34 s (256 k-points, light settings) on 4 vCPUs (AMD EPYC), summing to 3.0 min.", "r²SCAN single point, 11 runs (spin-polarised): from 15 s (20 atoms, 128 k-points, light settings) to 37 s (20 atoms, 288 k-points) on 16 vCPUs (AMD EPYC), summing to 3.6 min.", "r²SCAN relaxation, 4 runs (spin-polarised): from 16 s (10 atoms, 196 k-points, 6 steps) to 33 s (20 atoms, 98 k-points, 6 steps) on 16 vCPUs (AMD EPYC), summing to 94 s.", "r²SCAN single point with band energies (20 atoms, 288 k-points, bands at 70 k-points, spin-polarised): 42 s on 16 vCPUs (AMD EPYC).", "Together these used 1.8 vCPU-hours."]}}